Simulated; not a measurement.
{"formula": "Na2WCl6", "space_group": "P2_1/c", "property": "effective masses", "method": {"name": "r²SCAN+U+rVV10 without spin–orbit coupling or phonons, as the bare bands' conductivity masses, averaged over each edge's carriers at 300 K", "program": "The DFT code and BoltzTraP2 26.3.1"}, "notes": ["A carrier's mass is the harmonic mean over directions.", "The distance to the next band is the least at one k-point, among the states within 0.1 eV of the edge.", "The masses are averaged over magnetic domains.", "Spin–orbit coupling on its heavy atoms can change the masses markedly.", "The moments are held in their order, which a real crystal may have lost at 300 K. Another order, even of nearly the same energy, can halve or double a heavy mass.", "Values are capped at 50 mₑ. A heavier mass is only rough, and the interpolation's noise can make it far too light.", "These masses can depend strongly on the U, and with the same U two codes differed by a quarter in one of our tests. Real carriers in such a crystal may hop as small polarons, which are left out.", "The remaining notes are on the crystal's structure and ground state.", "The magnetic orders were compared without spin–orbit coupling, which is strong on W, and can change which is lowest.", "r²SCAN+U+rVV10 can choose the wrong magnetic order, or give one to a crystal that really has none."], "caution": "Some of these results are doubtful; see the notes after them.", "structure": {"cell": {"a": 6.541, "b": 6.872, "c": 10.983, "beta": 121.02}, "sites": [["Na", "4e", 0.3221, 0.1047, 0.7768], ["W", "2a", 0, 0, 0], ["Cl", "4e", 0.0938, 0.0341, 0.239], ["Cl", "4e", 0.2239, 0.7059, 0.0614], ["Cl", "4e", 0.3585, 0.1859, 0.0598]], "relaxed_in": "r²SCAN+U+rVV10 (U = 3 eV on W)", "starting_structure": "a calculated one from the Alexandria database"}, "values": {"electron_mass_mₑ": 7.0, "electron_masses_by_direction_mₑ": {"along c": 3.3, "along b": 8.4, "normal to the bc plane": "over 50"}, "electron_density_of_states_mass_mₑ": 9.0, "effective_density_of_conduction_states_at_300_K_per_cm3": 6.8e+20, "distance_to_the_next_conduction_band_of_its_spin_eV": 0.0, "hole_mass_mₑ": 8.9, "hole_masses_by_direction_mₑ": {"at 21° from the normal to the bc plane": 5.1, "along b": 8.6, "along [10−1]": 36}, "hole_density_of_states_mass_mₑ": 6.5, "effective_density_of_valence_states_at_300_K_per_cm3": 4.1e+20, "distance_to_the_next_valence_band_of_its_spin_eV": 0.0}, "ground_state": {"method": "r²SCAN+U+rVV10", "program": "dft", "energy_above_hull_meV_per_atom": 0, "magnetic_order": "antiferromagnetic"}, "notes_on_the_results": {"notes": ["Electrons: 3.31 mₑ along c, 8.38 along b and 120 normal to the bc plane, with a harmonic mean of 6.97. Their density-of-states mass, with all bands and valleys, is 9.01 mₑ. At the edge's own wavevector, the next band of its spin lies 0.17 eV higher. Among the states within 0.1 eV of the edge, that vertical distance falls to zero.", "The magnetic cell is twice as large as the crystal's primitive cell. That folds the bands, so the next band can be the same one, brought from another wavevector.", "The remaining notes are on the crystal's structure and ground state.", "The gap in r²SCAN+U+rVV10 may be too narrow, but a U on Mo or W can also open a gap in a crystal that is really a metal."], "on_the_method": {"known_error": "We have no test on magnets or on bands as narrow as its electrons' and holes', whose masses depend strongly on the functional and the U, and whose real carriers often hop as small polarons."}}, "run_times": {"this_property": ["r²SCAN+U+rVV10 single point with band energies, 7 runs (36 atoms, 48 k-points, spin-polarised): from 1.7 min (bands at 38 k-points) to 6.3 min (bands at 160 k-points) on 16 vCPUs (Intel Xeon), summing to 32 min.", "BoltzTraP2, band interpolation and Boltzmann transport (36 atoms, 12 bands, 555 irreducible k-points): 4 s on 4 vCPUs (Intel Xeon).", "Together these used 8.6 vCPU-hours."]}}